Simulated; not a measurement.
{"formula": "Ca3Pd3Tl2Pb", "space_group": "Amm2", "property": "optical response and colour of a metal", "method": {"name": "r²SCAN", "program": "dft", "known_error": "In our tests on 21 metals, its reflectance near 633 nm missed the measured one by 4 percentage points in the median, but by 19 to 28 in copper, TiN and AuAl₂, and in an earlier test by 38 in VN."}, "notes": ["The spectrum is that of independent particles, without local fields or spin–orbit coupling. The free electrons' damping isn't calculated, but taken as 0.1 eV. The transitions between bands are smeared by 0.1 eV, and their lifetimes, which would smooth peaks and dips, are left out.", "A reflectance is a flat surface's at normal incidence, and the colour is that of its mirror reflection in daylight. They and ε are means over polarisations. The film is free-standing and has that mean ε, and the sunlight is AM1.5G. The sphere is far smaller than the wavelength, and a value for a range is a mean over photon energy.", "The lowest plasmon is taken as the first energy at which ε₁ rises through zero with an ε₂ under 2, or under 5 if that zero is sharp. The strongest peak of energy loss can lie far higher. Over 8 eV ε₁ often grazes zero, so the plasmon can be many eV wide, and another zero could have counted. Its energy hasn't been tested against measurement."], "values": {"unscreened_plasma_energy_of_free_electrons_eV": 3.93, "least_unscreened_plasma_energy_over_polarisations_eV": 3.69, "polarisation_of_plasmon_and_onset": "along a", "lowest_plasmon_eV": 10.25, "interband_onset_eV": null, "reflectance_percent": {"450 nm": 52, "550 nm": 63, "633 nm": 65, "650 nm": 66}, "permittivity_at_633_nm": {"ε1": -9.5, "ε2": 16}, "interband_ε2": {"0.5 eV": 68, "0.75 eV": 53, "1 eV": 40, "1.25 eV": 29, "1.5 eV": 24, "2 eV": 16, "3 eV": 7.6, "5 eV": 4.5}, "plasmonic_quality_−ε1/ε2_at_633_nm": 0.58, "colour_CIELAB": {"L*": 83, "a*": 1, "b*": 9, "C*": 9}, "sunlight_absorbed_by_an_opaque_piece_percent": 36, "daylight_through_a_10_nm_film_percent": 33, "width_of_hyperbolic_range_eV": 0.0, "absorption_of_a_small_sphere_in_water_um2_per_um3": {"400 to 700 nm": 25, "700 to 1350 nm": 5.0}, "mean_interband_ε2_from_800_to_2500_nm": 41}, "structure": {"cell": {"a": 3.988, "b": 13.488, "c": 7.755}, "sites": [["Ca", "2a", 0, 0, 0], ["Ca", "4d", 0, 0.2019, 0.3983], ["Pd", "2a", 0, 0, 0.6], ["Pd", "4e", 0.5, 0.165, 0.1017], ["Tl", "4e", 0.5, 0.1337, 0.7311], ["Pb", "2b", 0.5, 0, 0.3389]], "relaxed_in": "r²SCAN", "starting_structure": "a calculated one from the Open Quantum Materials Database"}, "ground_state": {"method": "r²SCAN", "program": "dft", "energy_above_hull_meV_per_atom": 3, "magnetic_order": "none"}, "notes_on_the_results": {"notes": ["The free electrons' plasma energy is 3.93 eV (4.2 along a, 3.7 along b and 3.9 along c). The plasmon is given for light polarised along a, where the crystal conducts best. That polarisation's ε₁ first rises through zero at 6.66 eV, but with an ε₂ of 3.2 that is too damped to count as a plasmon. With such a loss a zero counts only if its width is under a fifth of its energy, and this one's width is 6.54 eV. The lowest zero that is sharp, or has little loss, is the plasmon at 10.25 eV.", "For light polarised along a, the ε₂ of the transitions between bands is already over 1 at 0.3 eV, the lowest energy that is looked at, so no onset is given. A clear window, in which it stays under 1 just above the plasmon, is looked for only where the plasmon lies under 5 eV.", "At 633 nm, by axis, ε is −6.3 + 21i along a, −7.8 + 14i along b and −15 + 14i along c. Depending on the polarisation, it reflects 61% along a, 61% along b and 73% along c, a contrast of 12 points.", "The absorption of a small sphere of it in water has no strong, clear peak between 0.5 and 5 eV, but rises to 100 μm² per μm³ by 5 eV. The sphere's plasmon needs ε₁ near −3.5 and a small ε₂.", "From 6.66 eV to 6.76 eV, ε₁ is negative for one polarisation and positive for another. But to count as hyperbolic it has to be larger in size than ε₂ in both, and no such range is 0.05 eV wide. Within that stretch it comes nearest at 6.72 eV, where ε is 0.04 + 3.3i along a, −0.94 + 3.2i along b and −0.86 + 3.0i along c."]}, "run_times": {"this_property": ["r²SCAN single point with independent-particle optics (9 atoms, 288 k-points, 72-point k-mesh for the optics, 153 bands, k·p interpolation between the k-points): 2.1 min on 4 vCPUs (Intel Xeon)."]}}